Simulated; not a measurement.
{"formula": "Rh2MoGa", "space_group": "P4/mmm", "property": "orbital make-up of the electronic states", "method": {"name": "r²SCAN, with Löwdin's projections of the states", "program": "our DFT code", "known_error": "In our tests on 61 crystals, our DFT code and VASP agreed within 0.05 eV on a centre and 1 point on a share nine times in ten, but another choice of orbitals often changes a share by 10 to 60% of itself, and typically moves a centre by 0.1 eV, or by 0.3 for an early metal's d and 0.7 for a metal's p."}, "notes": ["Our DFT code projects the states on free atoms' orbitals, made orthogonal by Löwdin's method, and our own script averages over energy, so counts and shares are approximate.", "A shell's centre is the mean energy of the middle 80% of its filled states, over all its element's atoms, and its marks are the means around their 10% and 90% points. Its count includes its share of the bonds, so a formally empty shell has one too.", "Energies are from the Fermi level, and states are counted down to −12 eV, or −17 for Mo 4d, Ga 4s and Ga 4p. A shell may have gaps between its marks, so its centre is a mean and needn't be a level. Weight in a distant band can pull a mark far out, and the centre too.", "Densities of states are of both spins, and are converged to about 5%, except beside narrow peaks and in dips. Those at the Fermi level are averaged over about 0.1 eV, so beside a steep edge they take in its tail.", "The rest of the states lies in shells that aren't named, such as most elements' outer s, or in no orbital, as between the atoms. Most metals' empty p shells aren't projected on, so their neighbours' counts and shares take in part of that weight."], "values": {"filled_shells": {"Rh 4d": {"electrons_per_atom": 8.3, "centre_eV": -3.26, "lower_mark_eV": -5.4, "upper_mark_eV": -1.3}, "Mo 4d": {"electrons_per_atom": 5.0, "centre_eV": -2.93, "lower_mark_eV": -5.2, "upper_mark_eV": -0.7}, "Ga 4s": {"electrons_per_atom": 1.0, "centre_eV": -7.99, "lower_mark_eV": -10.6, "upper_mark_eV": -3.1}, "Ga 4p": {"electrons_per_atom": 2.2, "centre_eV": -4.67, "lower_mark_eV": -8.7, "upper_mark_eV": -1.4}}, "states_at_the_fermi_level_per_eV_per_atom": 0.39, "mean_states_per_eV_per_atom_in_ranges_from_the_fermi_level": {"−1.5 to 0 eV": 0.65, "−0.3 to 0 eV": 0.32, "0 to 0.3 eV": 0.55, "0 to 1.5 eV": 0.73}, "shares_at_the_fermi_level_percent": {"Mo 4d": 45, "Rh 4d": 45, "Ga 4p": 5, "Ga 4s": 1, "the rest": 4}, "states_at_the_fermi_level_per_eV_per_atom_of_its_element": {"Rh 4d": 0.35, "Mo 4d": 0.72, "Ga 4s": 0.017, "Ga 4p": 0.074}}, "structure": {"cell": {"a": 2.816, "c": 7.055}, "sites": [["Rh", "2g", 0, 0, 0.265], ["Mo", "1c", 0.5, 0.5, 0], ["Ga", "1d", 0.5, 0.5, 0.5]], "relaxed_in": "r²SCAN", "starting_structure": "a calculated one from the Alexandria database"}, "ground_state": {"method": "r²SCAN", "program": "our DFT code", "energy_above_hull_meV_per_atom": 0, "magnetic_order": "none"}, "notes_on_the_results": {"notes": ["Within 1.5 eV of the Fermi level the density of states, per eV and atom and averaged over about 0.1 eV, is highest (1.11) at −1.35 eV. Within 1.5 eV of the Fermi level it is lowest (0.31) at −0.15 eV."]}, "run_times": {"this_property": ["Our DFT code, r²SCAN single point with density of states (4 atoms, 845 k-points, 5,290-point k-mesh for the density of states): 17 s on 4 vCPUs (AMD EPYC)."]}}